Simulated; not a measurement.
{"formula": "TlCu2PdBr8", "space_group": "P2/m", "property": "relaxed structure and formation energy", "method": {"name": "r²SCAN+rVV10", "program": "dft", "known_error": "On compounds with a large volume per atom in our tests, it missed measured formation enthalpies by 0.06 eV per atom and volumes by 1.7% on average. Its competing phases and elements may have used any of our builds. Put on one zero, their energies agreed within 0.13 meV per atom in nine of ten, but about one magnetic run in fifty ended in another state."}, "notes": ["The values with spin–orbit coupling rest on a further run, with no atom moved and the spins started along c. All the others leave it out.", "The hull is built from a list of measured and predicted phases of these elements, in the same method. Most of those were relaxed by a learned potential and then loosely by DFT, which in a few left the potential's cell as it was.", "In our tests the cohesive energies of 22 transition metals missed by 0.4 eV per atom on average, and a compound carries its elements' errors in proportion.", "Without spin–orbit coupling, which lowers free atoms of Tl, Pb, Bi and Po, the cohesive energy is too high.", "A label such as Br1 counts that element's sites, in the structure's order.", "Our list of phases has no other structure of this formula, so none was compared.", "r²SCAN binds monovalent Cu in halides too weakly against divalent Cu and the metal, by 0.3 to 0.5 eV for each Cu atom in our tests against measurement. So it makes the real CuCl, CuBr and CuI unstable, and halides with less Cu too stable.", "Without a U, r²SCAN+rVV10 can turn an insulating oxide or halide with moments into a metal.", "r²SCAN+rVV10 can give a metal moments that are too large, or that the real one lacks, and can choose the wrong order."], "caution": "Some of these results are doubtful; see the notes after them.", "structure": {"cell": {"a": 6.231, "b": 7.434, "c": 6.939, "beta": 91.52}, "sites": [["Tl", "1a", 0, 0, 0], ["Cu", "2l", 0.5, 0.2608, 0.5], ["Pd", "1b", 0, 0.5, 0], ["Br", "2m", 0.2945, 0, 0.3492], ["Br", "2n", 0.2798, 0.5, 0.357], ["Br", "4o", 0.2358, 0.2761, 0.8475]], "relaxed_in": "r²SCAN+rVV10", "before_relaxation": {"source": "a calculated one from the Alexandria database", "space_group": "P2/m", "cell": {"a": 7.029, "b": 7.487, "c": 7.48, "beta": 99.03}, "sites": [["Tl", "1a", 0, 0, 0], ["Cu", "2l", 0.5, 0.2568, 0.5], ["Pd", "1b", 0, 0.5, 0], ["Br", "2m", 0.3216, 0, 0.3359], ["Br", "2n", 0.3172, 0.5, 0.3348], ["Br", "4o", 0.1899, 0.284, 0.8483]]}}, "values": {"formation_energy_eV_per_atom": -0.422, "energy_above_hull_meV_per_atom": 84, "cohesive_energy_eV_per_atom": 2.66, "band_gap_eV": 0.0, "states_at_fermi_level_per_eV_per_atom": 0.19, "unenhanced_sommerfeld_coefficient_mJ_per_K2_per_mol_of_atoms": 0.46, "density_g_per_cm3": 5.57, "volume_Å3_per_atom": 26.77, "magnetic_order": "antiferromagnetic", "kind_of_order_is_decided_in_this_method": true, "net_moment_μB_per_formula_unit": 0.0, "formation_energy_with_spin_orbit_eV_per_atom": -0.412, "band_gap_with_spin_orbit_eV": 0.0, "states_at_fermi_level_with_spin_orbit_per_eV_per_atom": 0.19, "dimensions_of_bonding": 3, "is_polar": false, "nearest_neighbours_Å": {"Cu–Br": 2.44, "Pd–Br": 2.48, "Tl–Br": 2.75}, "neighbours": {"Tl": "6 Br (4 at 2.75 and 2 at 3.00 Å) [TlBr₆ octahedron, angles 84 to 96°]", "Cu": "6 Br (2 at 2.44, 2 at 2.53 and 2 at 2.96 Å) [CuBr₆ octahedron, uneven bonds, angles 80 to 97°]", "Pd": "6 Br (4 at 2.48 and 2 at 2.99 Å) [PdBr₄ square, angles 84 to 96°]", "Br1": "2 Cu at 2.53 Å (100° apart) and 1 Tl at 3.00 Å", "Br2": "2 Cu at 2.44 Å (94° apart) and 1 Pd at 2.99 Å", "Br3": "1 Pd at 2.48 Å, 1 Tl at 2.75 Å and 1 Cu at 2.96 Å"}, "shortest_distances_of_other_pairs_Å": {"Cu–Cu": 3.56, "Tl–Pd": 3.72}, "lowest_mixture_of_other_formulas": [{"formula": "CuBr2", "space_group": "C2/m", "share_of_atoms": 0.5, "formation_energy_eV_per_atom": -0.422, "structure_is_from": "the Materials Project"}, {"formula": "Tl2PdBr6", "space_group": "Fm-3m", "share_of_atoms": 0.375, "formation_energy_eV_per_atom": -0.652, "structure_is_from": "Alexandria"}, {"formula": "PdBr2", "space_group": "P2_1/c", "share_of_atoms": 0.125, "formation_energy_eV_per_atom": -0.4, "structure_is_by_analogy": true}], "energy_above_that_mixture_meV_per_atom": 84}, "notes_on_the_results": {"notes": ["DFT reaches this structure both by itself and after a learned potential has taken the relaxation's first steps. No distortion of lower symmetry was looked for, except any that an order of spins or orbitals brings, so the crystal may be unstable against one.", "The states at the Fermi level are averaged over about 0.1 eV. Its bands overlap so little that this average may be what gives it most of them, so they and the Sommerfeld coefficient are only rough.", "Through its 6 Br, Tl shares edges with 2 Pd, and corners with 8 Cu. Through its 6 Br, Cu shares edges with 2 Cu, and corners with 4 Tl and 4 Pd. Through its 6 Br, Pd shares edges with 2 Tl, and corners with 8 Cu.", "The crystal's strongest bonds, judged by their lengths, formed layers before its relaxation, and now form a three-dimensional network. A bond that joins them, Cu–Br, has shortened from 3.66 to 2.96 Å.", "The formation energy is relative to hcp Tl, fcc Cu, fcc Pd (ferromagnetic in r²SCAN+rVV10, unlike the real metal; the moments lower that metal by about 10 meV per Pd atom) and solid Br₂.", "Any gap is under 0.05 eV, as the valence and conduction bands touch or nearly do.", "With spin–orbit coupling it has no gap, as the valence and conduction bands touch. Without it there is none, as they touch."]}, "run_times": {"relaxation_and_ground_state": ["The learned potential PET-MAD, first guess at the structure, which DFT may not use (12 atoms): 14 s on 4 vCPUs (Intel Xeon).", "r²SCAN+rVV10 single point, 3 runs (12 atoms): from 19 s (90 k-points, light settings) to 37 s (36 k-points, spin-polarised) on 4 vCPUs (Intel Xeon), summing to 91 s.", "r²SCAN+rVV10 single point, 22 runs (spin-polarised): from 9 s (12 atoms, 90 k-points, light settings) to 2.0 min (24 atoms, 150 k-points) on 16 vCPUs, summing to 8.8 min.", "r²SCAN+rVV10 relaxation, 4 runs (12 atoms, spin-polarised): from 14 s (48 k-points, 2 steps) to 50 s (120 k-points, 9 steps) on 16 vCPUs (Intel Xeon), summing to 1.7 min.", "r²SCAN+rVV10 single point with band energies, 3 runs (24 atoms, 150 k-points, spin-polarised): from 94 s (bands at 15 k-points) to 2.7 min (bands at 137 k-points) on 16 vCPUs (Intel Xeon), summing to 6.6 min.", "r²SCAN+rVV10 single point with density of states (24 atoms, 36 k-points, 288-point k-mesh for the density of states, spin-polarised): 2.3 min on 16 vCPUs (Intel Xeon).", "r²SCAN+rVV10+SOC single point with density of states (24 atoms, 36 k-points, 288-point k-mesh for the density of states): 36 min on 16 vCPUs (Intel Xeon).", "r²SCAN+rVV10+SOC single point with band energies (24 atoms, 36 k-points, bands at 15 k-points): 56 s on 16 vCPUs (Intel Xeon).", "Together these used 15 vCPU-hours."]}}